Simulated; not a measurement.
{"formula": "BaPt3Au2", "space_group": "P6/mmm", "property": "Bader charges", "method": {"name": "r²SCAN, with Bader's analysis of the density", "program": "our DFT code", "known_error": "In our tests on over 100 crystals, our DFT code's and VASP's mean charges of an element differed by 0.01 e in the median, and by about 0.3 e at most, in perchlorates, where our DFT code's match a calculation with all the electrons."}, "notes": ["A Bader charge is not an oxidation state: in a salt it's usually smaller, and in an alloy it also counts how the atoms share the space.", "Our own script averages the atoms' charges, and gives any maximum of the density on a bond between two like atoms of a non-metal or metalloid to those atoms.", "Electrons between the atoms, as in an electride, count as an atom's unless the density has a maximum there.", "The values leave out spin–orbit coupling."], "values": {"mean_charges_e": {"Ba": 1.41, "Pt": -0.32, "Au": -0.22}, "mean_basin_volumes_Å3": {"Ba": 23.0, "Pt": 20.4, "Au": 18.8}}, "structure": {"cell": {"a": 5.613, "c": 4.466}, "sites": [["Ba", "1a", 0, 0, 0], ["Pt", "3g", 0.5, 0, 0.5], ["Au", "2c", "1/3", "2/3", 0]], "relaxed_in": "r²SCAN", "starting_structure": "a calculated one from the Open Quantum Materials Database"}, "ground_state": {"method": "r²SCAN", "program": "our DFT code", "energy_above_hull_meV_per_atom": 3, "magnetic_order": "none"}, "run_times": {"this_property": ["Our DFT code, r²SCAN single point with Bader charges (6 atoms, 891 k-points): 17 s on 4 vCPUs (AMD EPYC)."]}}